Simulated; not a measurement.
{"formula": "Zr3N4", "space_group": "I-43d", "property": "relaxed structure and ground state", "method": {"name": "r²SCAN", "program": "ABINIT 10.8.3", "in_general": "The crystal is relaxed with density functional theory in ABINIT, a plane-wave PAW code, using r²SCAN, a meta-GGA functional, with spin. DFT starts from a learned potential's guess (PET-MAD or PET-OMat) where that lies near the starting structure, and from the starting structure too where the guess goes far. A few collinear magnetic orders are tried wherever a moment survives, and the relaxation keeps the starting symmetry unless such an order lowers it. All this is at 0 K, for perfectly ordered crystals, without zero-point energy, spin–orbit coupling, a Hubbard U or long-range dispersion forces. ABINIT's PAW files are the JTH set, which was made with PBE.", "caveats": ["With this program's PAW files, the formation energies of some oxides, nitrides and fluorides lay 0.04 to 0.07 eV per atom from another program's in tests."]}, "structure": {"cell": {"a": 6.779}, "sites": [["Zr", "12a", 0.375, 0, 0.25], ["N", "16c", 0.0643, 0.0643, 0.0643]], "relaxed_in": "r²SCAN", "starting_structure": "a measured one from the Crystallography Open Database", "before_relaxation": {"space_group": "I-43d", "cell": {"a": 6.74}, "sites": [["Zr", "12a", 0.375, 0, 0.25], ["N", "16c", 0.063, 0.063, 0.063]]}}, "values": {"volume_Å3_per_atom": 11.13, "density_g_per_cm3": 7.03, "formation_energy_eV_per_atom": -1.738, "band_gap_eV": 1.01, "least_direct_gap_eV": 1.01, "magnetic_order": "none"}, "measured": ["Measured at an unlisted temperature: a = 6.740 Å (Zerr et al., Nature Materials, 2003; COD 1533301). That crystal was made under high pressure. The relaxed volume is 1.8% larger. In the measured cell, the relaxed fractional coordinates put every atom within 0.02 Å of its measured place."], "notes_on_the_results": {"notes": ["Relaxed Zr₃N₄: space group I-43d, 14 atoms in the primitive cell, 11.13 Å³ per atom, 7.03 g/cm³", "Neighbours: Zr has 8 N (4 at 2.21 and 4 at 2.49 Å) and 12 Zr (8 at 3.17 and 4 at 3.79 Å). N has 6 Zr (3 at 2.21 and 3 at 2.49 Å).", "Formation energy: −1.738 eV per atom, from ω-Zr (space group P6/mmm, lower in r²SCAN than its usual form) and N₂ molecules.", "Magnetism: no moments survive from a start with parallel spins.", "Band gap (r²SCAN): 1.01 eV, direct, at Γ."]}, "run_times": {"this_calculation": ["ABINIT, r²SCAN single point, 2 runs (14 atoms): 76 s (3×3×3 k-mesh, spin-polarised, light settings) and 84 s (5×5×5 k-mesh) on 16 vCPUs (AMD EPYC).", "The learned potential PET-OMat, finite-difference Hessian to precondition DFT's relaxation (14 atoms): 6 s on 4 vCPUs (Intel Xeon).", "ABINIT, r²SCAN relaxation (14 atoms, 4×4×4 k-mesh, 2 steps): 2.1 min on 16 vCPUs (AMD EPYC).", "ABINIT, r²SCAN single point with band energies (14 atoms, 4×4×4 k-mesh, bands at 34 k-points): 1.8 min on 16 vCPUs (AMD EPYC).", "Together these used 1.7 vCPU-hours."]}}